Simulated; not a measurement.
{"material": "Al₃Sc(111) on Ti-ended Ti₂GaC(0001) (211 MAX structure)", "family": "metal films on conducting carbides and nitrides", "design": {"metal": "Al3Sc(111)", "substrate": "Ti2GaC(0001):Ti"}, "interface": "Al₃Sc(111) on Ti-ended Ti₂GaC(0001) (211 MAX structure)", "metal_structure": "L1₂", "model": "A clean film on a clean face, at 0 K. It is strained to a common cell with at least six of its atoms to a layer, and never to a smaller one or a multiple of that, even where the two lattices match, so it usually meets the face at many different sites. The work of adhesion is the work to part them, or twice the metal's surface energy if that is less. The contact angle follows from it by the Young–Dupré equation.", "method": "r²SCAN+rVV10 with PAW at 450 eV, in the DFT code. The learned potential PET-MAD searched for the face's reconstruction and the film's placing, and DFT relaxed the lowest that it found, with the ceramic's lower half held and the film's outer layers rigid. There is no dipole correction. Each material's crystal and surface energy, and an insulator's band edges, were calculated once beforehand, and aren't among this design's timed runs.", "check_against_measurements": {"summary": "The work of adhesion was compared with published wetting, mostly read at second hand (Samsonov 1980, Xiao 1996, Nicholas 1998, Frage 2002, and others). Nearly all is of liquid drops, whose works were divided by 0.78, the median ratio of the liquids' measured tensions to the calculated surface energies. Only six pairs on these crystals were scored, too few for a verdict. Changes between Ag, Cu, Co and Ni on TiN were 0.89 J/m² off, against 1.68 for predicting none. The one change of substrate was 2.7 J/m² off, against a single doubtful angle for Co on ZrN, so the least change is supported only for a change of metal. On TiN and TiC, Ag, Cu, Co and Sn came out 0.5 to 1.2 J/m² too high. Pairs that reacted in the laboratory or were disputed were left out, though some are allowed here, such as Co on TiC. The angle was not scored, and the height is unchecked. Those six are all on the rock salt structure. Two that were found later, Cu on Mo₂C and Ag on Ti₂SnC, were missed by 0.1 and 0.2 J/m². The second was calculated to wet fully, so its value is just twice silver's surface energy. The other structures are unchecked, as are films of Sb, Bi and compounds.", "properties": {"work of adhesion": {"bar": "missed, with an error in a change of 1.30 J/m² where at most 0.45 was allowed, on 4 independent changes where 8 were needed", "least_change_taken_as_resolved": "1.5 J/m²"}}}, "warnings": ["This face's ending names its highest atoms, or an ionic crystal's highest cation, which needn't make up its whole outer plane.", "The film is perfectly ordered, and none of its elements is let gather at a face. Its contact angle is only formal."], "caution": "Some of these results are doubtful; see the notes after them.", "work_of_adhesion_J_per_m2": 3.0, "work_to_part_J_per_m2": 3.67, "work_to_part_before_sides_relax_J_per_m2": 3.83, "work_to_part_by_PET_MAD_J_per_m2": 3.4, "given_back_as_sides_relax_J_per_m2": {"film": 0.13, "ceramic": 0.03}, "contact_angle_degrees": 0, "metal_surface_energy_J_per_m2": 1.5, "ceramic_surface_energy_mean_of_both_faces_J_per_m2": 2.48, "first_layer_above_highest_ceramic_atom_angstrom": 2.46, "first_layer_to_nearest_ceramic_atom": {"Al–Ti": {"least_angstrom": 2.68, "mean_angstrom": 2.73, "film_atoms": 12, "film_atoms_near_the_least": 12, "near_means_within_angstrom": 0.35}, "Al–C": {"least_angstrom": 3.5, "mean_angstrom": 3.72, "film_atoms": 12, "film_atoms_near_the_least": 12, "near_means_within_angstrom": 0.35}, "Al–Ga": {"least_angstrom": 6.92, "mean_angstrom": 7.0, "film_atoms": 12, "film_atoms_near_the_least": 12, "near_means_within_angstrom": 0.35}, "Sc–Ti": {"least_angstrom": 2.74, "mean_angstrom": 2.97, "film_atoms": 4, "film_atoms_near_the_least": 4, "near_means_within_angstrom": 0.35}, "Sc–C": {"least_angstrom": 3.89, "mean_angstrom": 3.98, "film_atoms": 4, "film_atoms_near_the_least": 4, "near_means_within_angstrom": 0.35}, "Sc–Ga": {"least_angstrom": 7.18, "mean_angstrom": 7.25, "film_atoms": 4, "film_atoms_near_the_least": 4, "near_means_within_angstrom": 0.35}}, "in_the_top_angstrom_of_a_cell_of_the_bare_face": "1 Ti", "area_angstrom2": 105.5, "film_principal_strains": [-0.0434, -0.0434], "angle_as_laid_between_film_shortest_in_plane_bond_and_face_shortest_repeat_degrees": 13.9, "k_mesh": [3, 3, 1], "crystals": ["Ti₂GaC is indexed in P63/mmc, with a = 3.061 Å, c = 13.313 Å, as DFT relaxed it. It started from the Materials Project's entry mp-12537, which PET-MAD relaxed first.", "Al₃Sc is indexed in Pm-3m, with a = 4.079 Å, as DFT relaxed it. It started from the Materials Project's entry mp-2121, which PET-MAD relaxed first."], "structure_relaxed_by_PET_MAD": {"cell_angstrom": [[-10.714, 2.651, 0.0], [-7.653, -7.953, 0.0], [0.0, 0.0, 31.798]], "elements": ["Ti", "Ti", "Ti", "Ti", "Ti", "Ti", "Ti", "Ti", "Ti", "Ti", "Ti", "Ti", "Ti", "C", "C", "C", "C", "C", "C", "C", "C", "C", "C", "C", "C", "C", "Ti", "Ti", "Ti", "Ti", "Ti", "Ti", "Ti", "Ti", "Ti", "Ti", "Ti", "Ti", "Ti", "Ga", "Ga", "Ga", "Ga", "Ga", "Ga", "Ga", "Ga", "Ga", "Ga", "Ga", "Ga", "Ga", "Ti", "Ti", "Ti", "Ti", "Ti", "Ti", "Ti", "Ti", "Ti", "Ti", "Ti", "Ti", "Ti", "C", "C", "C", "C", "C", "C", "C", "C", "C", "C", "C", "C", "C", "Ti", "Ti", "Ti", "Ti", "Ti", "Ti", "Ti", "Ti", "Ti", "Ti", "Ti", "Ti", "Ti", "Ga", "Ga", "Ga", "Ga", "Ga", "Ga", "Ga", "Ga", "Ga", "Ga", "Ga", "Ga", "Ga", "Al", "Al", "Al", "Al", "Al", "Al", "Al", "Al", "Al", "Al", "Al", "Al", "Sc", "Sc", "Sc", "Sc", "Al", "Al", "Al", "Al", "Al", "Al", "Al", "Al", "Al", "Al", "Al", "Al", "Sc", "Sc", "Sc", "Sc", "Al", "Al", "Al", "Al", "Al", "Al", "Al", "Al", "Al", "Al", "Al", "Al", "Sc", "Sc", "Sc", "Sc", "Al", "Al", "Al", "Al", "Al", "Al", "Al", "Al", "Al", "Al", "Al", "Al", "Sc", "Sc", "Sc", "Sc"], "positions_angstrom": [[-13.76, -6.175, 16.557], [-12.206, -3.604, 16.63], [-10.72, -0.887, 16.536], [-10.702, -6.214, 16.555], [-9.116, -3.527, 16.624], [-7.622, -0.822, 16.634], [-7.661, -6.168, 16.586], [-6.094, -3.541, 16.587], [-4.615, -0.883, 16.552], [-15.32, -3.564, 16.586], [-13.8, -0.952, 16.62], [-1.604, -0.892, 16.632], [-9.228, 1.81, 16.624], [-15.326, -5.311, 15.451], [-13.759, -2.689, 15.475], [-12.265, -0.022, 15.481], [-12.228, -5.316, 15.421], [-10.69, -2.665, 15.487], [-9.191, 0.018, 15.485], [-9.173, -5.29, 15.452], [-7.634, -2.626, 15.477], [-6.125, 0.011, 15.42], [-6.121, -5.308, 15.45], [-4.581, -2.672, 15.45], [-3.074, -0.016, 15.417], [-7.687, -7.958, 15.474], [-7.68, 0.885, 14.31], [-13.777, -4.426, 14.304], [-12.239, -1.794, 14.323], [-4.591, 0.879, 14.271], [-10.694, -4.405, 14.311], [-9.17, -1.758, 14.327], [-9.183, -7.072, 14.303], [-7.646, -4.405, 14.305], [-6.122, -1.773, 14.304], [-16.855, -4.428, 14.304], [-4.579, -4.439, 14.304], [-3.056, -1.798, 14.307], [-10.735, 0.884, 14.323], [-13.8, -6.179, 12.112], [-12.244, -3.536, 12.123], [-10.714, -0.884, 12.129], [-10.697, -6.17, 12.111], [-9.177, -3.519, 12.124], [-7.658, -0.883, 12.123], [-7.657, -6.179, 12.12], [-6.114, -3.536, 12.12], [-4.586, -0.907, 12.111], [-15.312, -3.544, 12.12], [-13.765, -0.897, 12.123], [-1.532, -0.887, 12.122], [-9.202, 1.766, 12.123], [-7.653, 0.884, 9.931], [-13.775, -4.418, 9.931], [-12.245, -1.767, 9.931], [-4.592, 0.884, 9.931], [-10.714, -4.418, 9.931], [-9.184, -1.767, 9.931], [-9.184, -7.07, 9.931], [-7.653, -4.418, 9.931], [-6.122, -1.767, 9.931], [-16.836, -4.418, 9.931], [-4.592, -4.418, 9.931], [-3.061, -1.767, 9.931], [-10.714, 0.884, 9.931], [-15.306, -5.302, 8.8], [-13.775, -2.651, 8.8], [-12.245, 0.0, 8.8], [-12.245, -5.302, 8.8], [-10.714, -2.651, 8.8], [-9.183, 0.0, 8.8], [-9.183, -5.302, 8.8], [-7.653, -2.651, 8.8], [-6.122, 0.0, 8.8], [-6.122, -5.302, 8.8], [-4.592, -2.651, 8.8], [-3.061, 0.0, 8.8], [-7.653, -7.953, 8.8], [-13.775, -6.185, 7.637], [-12.244, -3.534, 7.637], [-10.714, -0.883, 7.637], [-10.714, -6.185, 7.637], [-9.183, -3.534, 7.637], [-7.652, -0.883, 7.637], [-7.652, -6.185, 7.637], [-6.122, -3.534, 7.637], [-4.591, -0.883, 7.637], [-15.306, -3.534, 7.637], [-13.775, -0.883, 7.637], [-1.53, -0.883, 7.637], [-9.183, 1.768, 7.637], [-7.654, 0.884, 5.5], [-13.776, -4.418, 5.5], [-12.246, -1.767, 5.5], [-4.593, 0.884, 5.5], [-10.715, -4.418, 5.5], [-9.184, -1.767, 5.5], [-9.184, -7.069, 5.5], [-7.654, -4.418, 5.5], [-6.123, -1.767, 5.5], [-16.837, -4.418, 5.5], [-4.593, -4.418, 5.5], [-3.062, -1.767, 5.5], [-10.715, 0.884, 5.5], [-13.295, -0.039, 19.149], [-17.108, -4.22, 18.945], [-18.756, 0.923, 19.134], [-22.634, -2.887, 18.932], [-14.092, 2.499, 18.921], [-18.009, -1.62, 18.957], [-19.332, 3.599, 19.143], [-23.423, -0.1, 19.13], [-11.275, 1.795, 19.117], [-15.3, -2.143, 18.949], [-16.75, 3.009, 18.93], [-20.827, -0.942, 19.16], [-16.026, 0.435, 19.248], [-19.878, -3.543, 19.248], [-21.382, 1.756, 19.29], [-25.22, -2.221, 19.248], [-16.423, -1.13, 21.527], [-12.575, 2.856, 21.531], [-21.795, 0.205, 21.561], [-17.931, 4.165, 21.541], [-17.186, 1.526, 21.53], [-21.031, -2.44, 21.541], [-11.813, 0.233, 21.556], [-15.656, -3.751, 21.526], [-14.487, 0.894, 21.541], [-18.31, -3.107, 21.523], [-19.838, 2.179, 21.56], [-23.688, -1.766, 21.532], [-19.111, -0.484, 21.562], [-15.266, 3.524, 21.518], [-13.755, -1.746, 21.558], [-9.873, 2.196, 21.553], [-15.646, 1.976, 23.943], [-19.472, -2.001, 23.943], [-21.003, 3.301, 23.943], [-24.83, -0.676, 23.943], [-14.881, -0.676, 23.943], [-18.707, -4.652, 23.943], [-20.238, 0.65, 23.943], [-24.064, -3.326, 23.943], [-17.559, -0.013, 23.943], [-21.386, -3.989, 23.943], [-22.916, 1.313, 23.943], [-26.743, -2.664, 23.943], [-12.968, 1.313, 23.943], [-16.794, -2.664, 23.943], [-18.324, 2.638, 23.943], [-22.151, -1.338, 23.943], [-13.35, -0.234, 26.298], [-17.177, -4.21, 26.298], [-18.707, 1.092, 26.298], [-22.534, -2.885, 26.298], [-14.115, 2.417, 26.298], [-17.942, -1.559, 26.298], [-19.472, 3.743, 26.298], [-23.299, -0.234, 26.298], [-11.437, 1.755, 26.298], [-15.263, -2.222, 26.298], [-16.794, 3.08, 26.298], [-20.62, -0.896, 26.298], [-16.029, 0.429, 26.298], [-19.855, -3.547, 26.298], [-21.386, 1.755, 26.298], [-25.212, -2.222, 26.298]]}, "structure_relaxed_by_DFT": {"cell_angstrom": [[-10.714, 2.651, 0.0], [-7.653, -7.953, 0.0], [0.0, 0.0, 31.798]], "elements": ["Ti", "Ti", "Ti", "Ti", "Ti", "Ti", "Ti", "Ti", "Ti", "Ti", "Ti", "Ti", "Ti", "C", "C", "C", "C", "C", "C", "C", "C", "C", "C", "C", "C", "C", "Ti", "Ti", "Ti", "Ti", "Ti", "Ti", "Ti", "Ti", "Ti", "Ti", "Ti", "Ti", "Ti", "Ga", "Ga", "Ga", "Ga", "Ga", "Ga", "Ga", "Ga", "Ga", "Ga", "Ga", "Ga", "Ga", "Ti", "Ti", "Ti", "Ti", "Ti", "Ti", "Ti", "Ti", "Ti", "Ti", "Ti", "Ti", "Ti", "C", "C", "C", "C", "C", "C", "C", "C", "C", "C", "C", "C", "C", "Ti", "Ti", "Ti", "Ti", "Ti", "Ti", "Ti", "Ti", "Ti", "Ti", "Ti", "Ti", "Ti", "Ga", "Ga", "Ga", "Ga", "Ga", "Ga", "Ga", "Ga", "Ga", "Ga", "Ga", "Ga", "Ga", "Al", "Al", "Al", "Al", "Al", "Al", "Al", "Al", "Al", "Al", "Al", "Al", "Sc", "Sc", "Sc", "Sc", "Al", "Al", "Al", "Al", "Al", "Al", "Al", "Al", "Al", "Al", "Al", "Al", "Sc", "Sc", "Sc", "Sc", "Al", "Al", "Al", "Al", "Al", "Al", "Al", "Al", "Al", "Al", "Al", "Al", "Sc", "Sc", "Sc", "Sc", "Al", "Al", "Al", "Al", "Al", "Al", "Al", "Al", "Al", "Al", "Al", "Al", "Sc", "Sc", "Sc", "Sc"], "positions_angstrom": [[-13.758, -6.161, 16.557], [-12.208, -3.604, 16.616], [-10.709, -0.883, 16.566], [-10.684, -6.21, 16.555], [-9.105, -3.529, 16.612], [-7.603, -0.825, 16.615], [-7.665, -6.166, 16.587], [-6.084, -3.527, 16.588], [-4.611, -0.89, 16.554], [-15.305, -3.568, 16.587], [-13.795, -0.949, 16.612], [-1.593, -0.877, 16.614], [-9.218, 1.822, 16.612], [-15.316, -5.305, 15.432], [-13.753, -2.686, 15.458], [-12.257, -0.018, 15.478], [-12.215, -5.312, 15.415], [-10.682, -2.661, 15.48], [-9.182, 0.024, 15.477], [-9.166, -5.288, 15.433], [-7.624, -2.622, 15.459], [-6.118, 0.021, 15.413], [-6.114, -5.303, 15.456], [-4.574, -2.667, 15.432], [-3.07, -0.016, 15.412], [-7.681, -7.951, 15.456], [-7.666, 0.89, 14.301], [-13.77, -4.423, 14.294], [-12.234, -1.787, 14.326], [-4.585, 0.883, 14.282], [-10.69, -4.406, 14.302], [-9.164, -1.756, 14.326], [-9.177, -7.068, 14.292], [-7.634, -4.4, 14.305], [-6.112, -1.769, 14.294], [-16.851, -4.42, 14.304], [-4.573, -4.439, 14.305], [-3.051, -1.79, 14.3], [-10.725, 0.887, 14.324], [-13.771, -6.191, 12.115], [-12.235, -3.525, 12.122], [-10.712, -0.886, 12.131], [-10.715, -6.183, 12.114], [-9.168, -3.516, 12.124], [-7.659, -0.886, 12.122], [-7.651, -6.171, 12.12], [-6.105, -3.541, 12.12], [-4.586, -0.882, 12.115], [-15.312, -3.543, 12.12], [-13.76, -0.906, 12.123], [-1.52, -0.893, 12.121], [-9.203, 1.766, 12.123], [-7.653, 0.884, 9.931], [-13.775, -4.418, 9.931], [-12.245, -1.767, 9.931], [-4.592, 0.884, 9.931], [-10.714, -4.418, 9.931], [-9.184, -1.767, 9.931], [-9.184, -7.07, 9.931], [-7.653, -4.418, 9.931], [-6.122, -1.767, 9.931], [-16.836, -4.418, 9.931], [-4.592, -4.418, 9.931], [-3.061, -1.767, 9.931], [-10.714, 0.884, 9.931], [-15.306, -5.302, 8.8], [-13.775, -2.651, 8.8], [-12.245, 0.0, 8.8], [-12.245, -5.302, 8.8], [-10.714, -2.651, 8.8], [-9.183, 0.0, 8.8], [-9.183, -5.302, 8.8], [-7.653, -2.651, 8.8], [-6.122, 0.0, 8.8], [-6.122, -5.302, 8.8], [-4.592, -2.651, 8.8], [-3.061, 0.0, 8.8], [-7.653, -7.953, 8.8], [-13.775, -6.185, 7.637], [-12.244, -3.534, 7.637], [-10.714, -0.883, 7.637], [-10.714, -6.185, 7.637], [-9.183, -3.534, 7.637], [-7.652, -0.883, 7.637], [-7.652, -6.185, 7.637], [-6.122, -3.534, 7.637], [-4.591, -0.883, 7.637], [-15.306, -3.534, 7.637], [-13.775, -0.883, 7.637], [-1.53, -0.883, 7.637], [-9.183, 1.768, 7.637], [-7.654, 0.884, 5.5], [-13.776, -4.418, 5.5], [-12.246, -1.767, 5.5], [-4.593, 0.884, 5.5], [-10.715, -4.418, 5.5], [-9.184, -1.767, 5.5], [-9.184, -7.069, 5.5], [-7.654, -4.418, 5.5], [-6.123, -1.767, 5.5], [-16.837, -4.418, 5.5], [-4.593, -4.418, 5.5], [-3.062, -1.767, 5.5], [-10.715, 0.884, 5.5], [-13.294, -0.014, 19.131], [-17.105, -4.214, 18.931], [-18.77, 0.908, 19.089], [-22.651, -2.898, 18.898], [-14.097, 2.515, 18.891], [-18.012, -1.628, 18.937], [-19.323, 3.579, 19.122], [-23.442, -0.09, 19.097], [-11.262, 1.799, 19.083], [-15.311, -2.138, 18.937], [-16.739, 3.006, 18.894], [-20.856, -0.951, 19.135], [-16.035, 0.438, 19.228], [-19.881, -3.548, 19.228], [-21.392, 1.754, 19.31], [-25.223, -2.222, 19.228], [-16.434, -1.128, 21.524], [-12.582, 2.862, 21.527], [-21.803, 0.212, 21.569], [-17.931, 4.17, 21.539], [-17.191, 1.524, 21.526], [-21.037, -2.45, 21.542], [-11.812, 0.232, 21.566], [-15.659, -3.747, 21.525], [-14.503, 0.898, 21.54], [-18.316, -3.11, 21.521], [-19.852, 2.174, 21.568], [-23.698, -1.769, 21.527], [-19.125, -0.487, 21.51], [-15.273, 3.523, 21.46], [-13.759, -1.739, 21.512], [-9.872, 2.193, 21.505], [-15.653, 1.977, 23.93], [-19.48, -1.999, 23.93], [-21.01, 3.303, 23.93], [-24.837, -0.674, 23.93], [-14.888, -0.674, 23.93], [-18.714, -4.65, 23.93], [-20.245, 0.652, 23.93], [-24.071, -3.325, 23.93], [-17.566, -0.011, 23.93], [-21.393, -3.988, 23.93], [-22.924, 1.314, 23.93], [-26.75, -2.662, 23.93], [-12.975, 1.314, 23.93], [-16.801, -2.662, 23.93], [-18.332, 2.64, 23.93], [-22.158, -1.336, 23.93], [-13.357, -0.232, 26.285], [-17.184, -4.208, 26.285], [-18.714, 1.094, 26.285], [-22.541, -2.883, 26.285], [-14.123, 2.419, 26.285], [-17.949, -1.558, 26.285], [-19.48, 3.745, 26.285], [-23.306, -0.232, 26.285], [-11.444, 1.756, 26.285], [-15.27, -2.22, 26.285], [-16.801, 3.082, 26.285], [-20.628, -0.895, 26.285], [-16.036, 0.431, 26.285], [-19.862, -3.546, 26.285], [-21.393, 1.756, 26.285], [-25.219, -2.22, 26.285]]}, "work_of_adhesion_is_capped": "The calculated work to part is larger than the metal's own work of cohesion, so the work of adhesion is the latter. The work to part is the interface's, and a margin of under about 0.1 J/m² doesn't settle which would break first.", "notes_on_the_results": {"known_limit": "The work to part is the strained film's, while the metal's surface energy is the unstrained one. The contact angle, the cap on the work of adhesion and any interface energy therefore mix the two, and may be biased where the strain changes the film's area by over 5%, as it does in this cell. The size of that bias wasn't calculated. "}, "run_times": ["search of a film's placings with PET-MAD (168 atoms): 91 s on 16 vCPUs (AMD EPYC).", "r²SCAN+rVV10 relaxation of a slab, 5 runs (64 to 168 atoms): 48 to 300 s each on 16 vCPUs (AMD EPYC)."]}